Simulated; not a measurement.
{"material": "amorphous Zr₅₀Bi₃₀Pb₂₀ oxide", "nominal_atomic_percent": {"Bi": 11.32, "O": 62.26, "Pb": 7.55, "Zr": 18.87}, "how_its_cells_were_made": "The learned potential PET-MAD-S 1.6 cooled 6 melts of about 101 atoms (starting temperature 4000 to 4500 K) at 89 to 99 K/ps, with its pressure corrected to DFT's, to 45% of their starting temperature, and then to 300 K in a few ps. VASP, in r²SCAN+rVV10 without spin, then relaxed each glass's atoms and volume at 0 K. Springs kept the hot anions from pairing. So fast a quench leaves more disorder than a real glass has, and the composition may really crystallise or unmix.", "cell": "Number 4 of 6. One cell's values scatter about the glass's.", "atoms_in_the_cell": {"Bi": 12, "O": 63, "Pb": 7, "Zr": 19}, "structure": {"method": "A learned potential's quench, last relaxed in r²SCAN+rVV10 by our DFT code.", "cubic_cell_side_angstrom": 11.687, "positions_angstrom": {"Bi": [[1.49, 4.02, 4.89], [3.73, 9.2, 0.71], [6.95, 2.91, 7.74], [3.34, 5.22, 7.78], [9.83, 4.0, 6.16], [0.17, 3.4, 10.33], [5.93, 7.04, 10.97], [8.88, 8.38, 9.91], [5.84, 9.01, 3.8], [6.09, 5.93, 6.04], [4.74, 3.79, 10.68], [8.21, 1.11, 4.29]], "O": [[6.34, 5.09, 10.55], [0.38, 5.97, 9.84], [9.89, 9.35, 1.6], [9.6, 11.41, 5.4], [3.72, 10.94, 11.05], [0.4, 9.15, 2.99], [1.69, 8.5, 10.9], [11.16, 9.05, 5.46], [4.23, 4.12, 1.01], [5.46, 4.59, 7.73], [6.92, 8.13, 9.16], [6.05, 2.25, 2.81], [7.9, 4.56, 6.76], [11.34, 1.51, 9.51], [6.96, 8.99, 1.74], [2.38, 0.86, 9.53], [10.77, 8.0, 8.12], [4.36, 6.9, 7.05], [5.65, 0.68, 9.51], [7.24, 7.74, 6.36], [4.37, 7.33, 3.85], [4.1, 1.19, 4.24], [1.95, 2.5, 11.39], [9.22, 2.43, 2.83], [0.1, 0.33, 0.22], [4.36, 10.17, 2.62], [8.02, 7.19, 11.49], [6.91, 11.41, 7.02], [5.73, 4.75, 3.74], [1.93, 10.3, 1.2], [10.63, 3.08, 0.3], [5.98, 2.25, 5.91], [3.43, 5.61, 10.29], [3.1, 6.99, 1.23], [1.68, 7.53, 8.17], [0.11, 7.15, 0.87], [8.86, 8.66, 4.31], [5.99, 6.41, 1.49], [11.07, 9.72, 10.69], [4.67, 9.54, 8.44], [0.64, 2.65, 2.48], [6.42, 11.64, 0.88], [3.79, 0.31, 7.08], [9.13, 0.65, 0.34], [1.87, 10.33, 8.37], [8.61, 0.76, 9.3], [3.22, 1.17, 1.55], [11.39, 0.07, 3.03], [8.61, 9.57, 7.58], [5.21, 9.77, 5.83], [1.37, 5.6, 6.36], [0.66, 5.56, 3.68], [6.27, 11.41, 3.94], [1.31, 4.78, 0.72], [10.9, 4.24, 7.92], [3.11, 4.1, 3.33], [10.76, 10.97, 8.37], [8.86, 2.0, 6.79], [6.67, 2.58, 11.45], [10.15, 6.28, 6.25], [8.32, 10.28, 10.79], [3.52, 4.0, 5.85], [8.79, 11.32, 2.9]], "Pb": [[1.25, 7.59, 4.45], [7.35, 3.68, 1.63], [1.79, 11.13, 3.39], [0.96, 0.69, 7.76], [3.13, 8.85, 6.81], [8.15, 7.13, 2.03], [11.08, 5.14, 1.85]], "Zr": [[0.02, 6.18, 7.84], [3.98, 11.37, 9.02], [5.1, 0.52, 2.39], [10.67, 1.54, 1.73], [0.63, 9.02, 9.11], [7.15, 0.81, 10.78], [10.32, 0.01, 10.39], [5.25, 0.2, 5.79], [10.3, 10.02, 3.78], [2.34, 3.2, 1.56], [9.49, 8.17, 6.2], [0.16, 9.07, 0.88], [4.78, 3.14, 4.44], [1.82, 6.43, 11.27], [6.52, 9.3, 7.48], [4.38, 5.88, 2.48], [8.19, 10.45, 1.19], [2.12, 0.47, 11.54], [9.04, 11.63, 7.38]]}}, "density": {"method": "The volume that VASP's r²SCAN+rVV10 gave after the learned potential's quench.", "known_error": "It was 4% from the measured density (root mean square) in 45 oxide glasses and dense films.", "g_per_cm3": 6.97}, "thermal_conductivity": {"method": "Calculated by the harmonic theory of Allen and Feldman, in r²SCAN+rVV10 without spin, by our plane-wave PAW DFT code. That relaxed the cell's atoms again at its volume, to 0.003 eV/Å, and found its force constants by perturbation theory, at 500 eV and Γ. They were interpolated to 4×4×4 wavevectors, with the long-ranged forces of the Born charges. A mode's diffusivity sums its couplings to the others by the heat flux, and we gave that sum's delta function a Gaussian's standard deviation of 0.92 meV, which is four spacings of the lower half of the modes. The modes have Bose–Einstein statistics, and the structure is frozen at every temperature. Anharmonicity, the long free paths of sound waves, any electrons' heat and a film's interfaces are left out.", "known_error": "It usually reads low, and it failed its check on films. For about 55 bulk oxide glasses at room temperature, it gave a median 0.8 of the measured value, and 0.65 to 1.1 for eight in ten. About a quarter of those were measured as diffusivities, which we multiplied by our own heat capacities. For 19 oxide and nitride films the median was 0.8 too, but that range was 0.5 to 1.6, and it predicted the changes between one laboratory's films no better than assuming none. In–Zn and In–Ga–Zn oxides read 0.45 to 0.75, and no oxide of Hf or Zr could be checked. Other temperatures are nearly unchecked, and the cold values can be much lower still, as Si₃N₄'s was at 100 K.", "at_300_k_w_per_m_k": 0.629, "along_x_y_and_z_at_300_k_w_per_m_k": [0.602, 0.627, 0.659], "by_temperature_w_per_m_k": {"100 K": 0.315, "150 K": 0.438, "200 K": 0.526, "250 K": 0.587, "300 K": 0.629, "400 K": 0.68, "500 K": 0.707, "600 K": 0.723}}, "dielectric_response": {"method": "Perturbation theory in r²SCAN+rVV10 by our DFT code, on a shifted 2×2×2 mesh, with the ions' part from the harmonic modes at Γ. One soft mode can dominate that part in a cell.", "known_error": "These weren't themselves checked against measurements. In 356 oxide cells both constants were a median 2% above those of a method in VASP, whose static constant erred by about 25% against measured oxides. That one was 1.6 to 1.8 times too high for five of nine films with much La or Zr, and only 0.4 to 0.6 of the four highest measured constants, those of Nb₂O₅, SrTa₂O₆, LaLuO₃ and a bismuth borate.", "electronic_dielectric_constant": 4.87, "static_dielectric_constant": 26.2, "mean_born_charges_e": {"Bi": 3.96, "O": -2.66, "Pb": 3.03, "Zr": 5.2}}, "run_times": ["r²SCAN+rVV10 relaxation, perturbation theory with a field and Allen–Feldman sums in our DFT code (101 atoms): 753 s on 16 vCPUs (AMD EPYC)."]}